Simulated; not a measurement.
{"formula": "Rb3Sm2HoTe6", "space_group": "C2/m", "property": "band gap", "method": {"name": "HSE06, without phonons or spin–orbit coupling", "program": "our DFT code", "known_error": "In our tests on six semiconductors with 4f electrons in the core, HSE06's gap was narrower than the measured one, mostly an edge of absorption, by 0.35 eV on average and by up to 0.6."}, "notes": ["Spin–orbit coupling, which is left out, may narrow this gap.", "In our tests on 257 tellurides, it took 0.2 eV off the gap in the median, and up to 0.6.", "HSE06's band edges were sought on its k-mesh, at points where the ground state's bands lie at or near their edges, and where its own levels pointed to a narrower gap. So a place that symmetry doesn't fix is usually taken from those bands, and is only rough.", "Real 4f levels can lie within the gap, and absorb light below it.", "The gap with spin–orbit coupling isn't calculated, since our PAW files with 4f electrons in the core are only scalar-relativistic.", "Coordinates of k are in the reciprocal axes of the conventional cell.", "The remaining notes are on the crystal's structure and ground state.", "Sm and Ho are calculated as trivalent, with their 4f electrons held in the core, so those moments and levels are left out. Their PAW files are pslibrary's, regenerated with an added f projector that was set by agreement with VASP.", "Sm's empty 4f level may really lie below the conduction band, and narrow the gap."], "values": {"band_gap_eV": 1.92, "gap_type": "indirect", "valence_top_at": "Γ", "conduction_bottom_at": "zone-boundary point k = (0, 1, 0)", "least_direct_gap_eV": 2.54, "least_direct_gap_at": "near k = (0, 0.89, 0)", "band_gap_with_spin_orbit_eV": null}, "structure": {"cell": {"a": 7.835, "b": 13.571, "c": 8.835, "beta": 107.2}, "sites": [["Rb", "2a", 0, 0, 0], ["Rb", "4g", 0, 0.3314, 0], ["Sm", "4h", 0, 0.1664, 0.5], ["Ho", "2d", 0, 0.5, 0.5], ["Te", "4i", 0.2407, 0, 0.7045], ["Te", "8j", 0.2316, 0.3362, 0.7036]], "relaxed_in": "r²SCAN+rVV10", "starting_structure": "a calculated one from the Alexandria database"}, "ground_state": {"method": "r²SCAN+rVV10", "program": "our DFT code", "energy_above_hull_meV_per_atom": 1, "band_gap_eV": 1.55, "magnetic_order_without_4f_moments": "none"}, "repeats": [{"of": "relaxation and ground state", "report": ["Where the record gives no value, any figure that this repeat has for it isn't a value either.", "VASP relaxed Rb₃Sm₂HoTe₆ again in r²SCAN+rVV10, from our DFT code's structure but with its own starting spins, with VASP's own PAW files and energies of the elements. Our DFT code's values are in brackets.", "It has space group C2/m, with a = 7.853 Å (7.835 Å), b = 13.602 Å (13.571 Å), c = 8.850 Å (8.835 Å), β = 107.21° (107.20°), and no atom shifted by more than 0.002 Å within the cell.", "Formation energy: −1.654 eV per atom (−1.658).", "Volume: 37.63 Å³ per atom (37.39).", "Gap in HSE06: 1.89 eV (1.92).", "Gap in r²SCAN+rVV10: 1.56 eV (1.55).", "For the gap, VASP ran HSE06 on a coarse k-mesh. Its gap is corrected by the change in our DFT code's from that mesh to the ground state's, which is −0.01 eV.", "VASP holds the 4f electrons of Sm and Ho in the core too. The f projector that our DFT code uses there was set by agreement with VASP, so this repeat isn't wholly independent."], "run_times": {"this_calculation": ["The learned potential PET-OMat, finite-difference Hessian to precondition DFT's relaxation, 2 runs (12 atoms): 9 to 12 s each on 4 vCPUs (AMD EPYC).", "Our DFT code, HSE06 single point with band energies (12 atoms, 5 k-points, bands at 3 k-points): 76 s on 16 vCPUs (Intel Xeon)."]}}], "run_times": {"this_property": ["Our DFT code, HSE06 single point with band energies (12 atoms, 3×3×3 k-mesh, bands at 9 k-points): 6.1 min on 16 vCPUs (Intel Xeon)."]}}